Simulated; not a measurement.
{"formula": "Zr3Co4As4", "space_group": "Pm", "property": "relaxed structure and formation energy", "method": {"name": "r²SCAN", "program": "dft", "known_error": "On magnetic metals in our tests, it missed measured formation enthalpies by 0.08 eV per atom and volumes by 2% on average. Its competing phases and elements may have used any of our builds. Put on one zero, their energies agreed within 0.13 meV per atom in nine of ten, but about one magnetic run in fifty ended in another state."}, "notes": ["A learned potential took the relaxation's first steps, and DFT finished it. No distortion of lower symmetry was looked for, except any that an order of spins or orbitals brings, so the crystal may be unstable against one.", "The hull is built from a list of measured and predicted phases of these elements, in the same method. Most of those were relaxed by a learned potential and then loosely by DFT, which in a few left the potential's cell as it was.", "In our tests the cohesive energies of 22 transition metals missed by 0.4 eV per atom on average, and a compound carries its elements' errors in proportion.", "The states at the Fermi level are averaged over about 0.1 eV.", "A label such as Zr1 counts that element's sites, in the structure's order.", "The formation energy is relative to ω-Zr (lower in r²SCAN than its usual form), ferromagnetic fcc Co (lower in r²SCAN than its usual form) and black As (not its usual form).", "Our list of phases has no other structure of this formula, so none was compared.", "r²SCAN puts the magnetic metals Cr, Fe and Co too low in energy beside many of their compounds, so one that has been made can seem unstable, most of all where that element is among its competing phases. In our tests, the formation energies of CoSb, Co₂P, Zr₂Co, HfCo₂, FeGe, FeSi and Cr₃Si lay about 0.1 to 0.2 eV per atom above measured ones, but those of Pt's alloys with Cr or Fe (CrPt₃, FePt, FePt₃ and Fe₃Pt) lay about as far below.", "r²SCAN can give a metal moments that are too large, or that the real one lacks, and can choose the wrong order."], "values": {"formation_energy_eV_per_atom": -0.689, "energy_above_hull_meV_per_atom": 78, "cohesive_energy_eV_per_atom": 5.0, "band_gap_eV": 0.0, "states_at_fermi_level_per_eV_per_atom": 0.37, "unenhanced_sommerfeld_coefficient_mJ_per_K2_per_mol_of_atoms": 0.87, "density_g_per_cm3": 7.61, "volume_Å3_per_atom": 16.06, "magnetic_order": "antiferromagnetic", "kind_of_order_is_decided_in_this_method": true, "net_moment_μB_per_formula_unit": 0.0, "dimensions_of_bonding": 3, "is_polar": true, "nearest_neighbours_Å": {"Co–As": 2.32, "Zr–As": 2.66, "Zr–Co": 2.72}, "neighbours": {"Zr1": "5 As (1 at 2.66, 2 at 2.71 and 2 at 2.78 Å), 6 Co at 2.76 to 3.03 Å and 2 Zr at 3.36 and 3.39 Å [1 more As at 3.69 Å]", "Zr2": "6 Co at 2.72 to 3.03 Å, 5 As (2 at 2.76, 2 at 2.81 and 1 at 2.82 Å) and 4 Zr (2 at 3.35, 1 at 3.36 and 1 at 3.39 Å) [1 more As at 3.54 Å]", "Zr3": "6 Co at 2.73 to 3.13 Å, 5 As (1 at 2.75, 2 at 2.77 and 2 at 2.78 Å) and 2 Zr at 3.35 Å [1 more As at 3.19 Å]", "Co1": "4 As (2 at 2.32, 1 at 2.40 and 1 at 2.46 Å), 4 Zr (1 at 2.72, 2 at 2.73 and 1 at 2.95 Å) and 2 Co at 2.74 Å [CoAs₄ tetrahedron, angles 105 to 113°]", "Co2": "4 As (2 at 2.35, 1 at 2.37 and 1 at 2.39 Å), 2 Co at 2.72 Å and 4 Zr (1 at 2.76, 1 at 3.03 and 2 at 3.13 Å) [CoAs₄ tetrahedron, angles 90 to 114°]", "Co3": "4 As (2 at 2.39, 1 at 2.48 and 1 at 2.60 Å), 2 Co at 2.72 Å and 5 Zr (1 at 2.97, 2 at 3.00 and 2 at 3.02 Å)", "Co4": "4 As (3 at 2.42 and 1 at 2.44 Å), 2 Co at 2.74 Å and 5 Zr (1 at 2.75, 2 at 2.85 and 2 at 3.03 Å) [CoAs₄ tetrahedron, angles 104 to 115°]", "As1 and As2": "4 Co at 2.37 to 2.46 Å and 3 Zr at 2.66 to 2.82 Å", "As3": "4 Co (2 at 2.32, 1 at 2.42 and 1 at 2.60 Å) and 4 Zr (2 at 2.71 and 2 at 2.81 Å)", "As4": "4 Co (2 at 2.35, 1 at 2.44 and 1 at 2.48 Å) and 5 Zr (1 at 2.75, 2 at 2.76 and 2 at 2.78 Å)"}, "lowest_mixture_of_other_formulas": [{"formula": "ZrCoAs", "space_group": "F-43m", "share_of_atoms": 0.818, "formation_energy_eV_per_atom": -0.89, "structure_is_by_analogy": true}, {"formula": "CoAs2", "space_group": "P2_1/c", "share_of_atoms": 0.136, "formation_energy_eV_per_atom": -0.277, "structure_is_from": "the Materials Project"}, {"formula": "Co", "share_of_atoms": 0.045}], "energy_above_that_mixture_meV_per_atom": 78}, "structure": {"cell": {"a": 6.429, "b": 3.874, "c": 7.098, "beta": 92.17}, "sites": [["Zr", "1a", 0, 0, 0], ["Zr", "1a", 0.4914, 0, 0.856], ["Zr", "1b", 0.5255, 0.5, 0.4725], ["Co", "1a", 0.3945, 0, 0.225], ["Co", "1a", 0.8762, 0, 0.6235], ["Co", "1b", 0.1597, 0.5, 0.7166], ["Co", "1b", 0.6642, 0.5, 0.1112], ["As", "1a", 0.2271, 0, 0.5306], ["As", "1a", 0.7625, 0, 0.2993], ["As", "1b", 0.2885, 0.5, 0.0688], ["As", "1b", 0.7859, 0.5, 0.7899]], "relaxed_in": "r²SCAN", "before_relaxation": {"source": "a calculated one from the Open Quantum Materials Database", "space_group": "Pm", "cell": {"a": 6.414, "b": 3.856, "c": 7.164, "beta": 91.26}, "sites": [["Zr", "1a", 0, 0, 0], ["Zr", "1a", 0.4882, 0, 0.8559], ["Zr", "1b", 0.5259, 0.5, 0.4787], ["Co", "1a", 0.3944, 0, 0.2306], ["Co", "1a", 0.8675, 0, 0.6194], ["Co", "1b", 0.1714, 0.5, 0.7312], ["Co", "1b", 0.6647, 0.5, 0.1104], ["As", "1a", 0.218, 0, 0.534], ["As", "1a", 0.7639, 0, 0.3006], ["As", "1b", 0.2842, 0.5, 0.0799], ["As", "1b", 0.7923, 0.5, 0.7885]]}}, "notes_on_the_results": {"notes": ["Through its 5 As, Zr1 shares edges with 4 Zr and 6 Co, and corners with 8 Zr (Zr–As–Zr 134 to 137°) and 8 Co. Through its 5 As, Zr2 shares edges with 6 Zr and 6 Co, and corners with 4 Zr (Zr–As–Zr 136 to 137°) and 8 Co. Through its 5 As, Zr3 shares edges with 4 Zr and 6 Co, and corners with 4 Zr (Zr–As–Zr 134 to 135°) and 8 Co. Through its 4 As, Co1 shares edges with 4 Zr and 2 Co, and corners with 6 Zr and 8 Co (Co–As–Co 113 to 134°). Through its 4 As, Co2 shares edges with 4 Zr and 2 Co, and corners with 8 Zr and 8 Co (Co–As–Co 111 to 134°). Through their 4 As, Co3 and Co4 each share edges with 5 Zr and 2 Co, and corners with 5 Zr and 8 Co (Co–As–Co 106 to 127°)."]}, "run_times": {"relaxation_and_ground_state": ["The learned potential PET-OMat, first guess at the structure, which DFT may not use (11 atoms): 8 s on 4 vCPUs (AMD EPYC).", "r²SCAN single point, 2 runs (11 atoms): 39 s (48 k-points, spin-polarised) and 39 s (180 k-points, light settings) on 4 vCPUs (Intel Xeon).", "r²SCAN single point, 34 runs (spin-polarised): from 17 s (11 atoms, 180 k-points, light settings) to 3.9 min (22 atoms, 96 k-points, light settings) on 16 vCPUs (Intel Xeon), summing to 52 min.", "r²SCAN relaxation, 3 runs (spin-polarised): from 90 s (11 atoms, 216 k-points, 10 steps) to 2.0 min (22 atoms, 112 k-points, 6 steps) on 16 vCPUs (Intel Xeon), summing to 5.1 min.", "r²SCAN single point, 4 runs (spin-polarised, light settings): from 4.2 min (11 atoms, 180 k-points) to 38 min (22 atoms, 90 k-points) on 16 vCPUs (Intel Xeon), summing to 80 min.", "r²SCAN single point with band energies (22 atoms, 256 k-points, bands at 211 k-points, spin-polarised): 4.2 min on 16 vCPUs (Intel Xeon).", "Together these used 38 vCPU-hours."]}}